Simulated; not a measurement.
{"formula": "Zn2TeSe", "space_group": "I-42d", "property": "point defect", "of": {"defect": "Se on Te's site"}, "method": {"name": "DD-RSH-CAM supercell at one k-point, with the atoms held where r²SCAN+rVV10 left them after a search in PBEsol, and corrected for its size", "program": "VASP 6.6.1, with our DFT code for the band gap and the permittivities, and pydefect 0.10.1 for the correction", "known_error": "This sort of defect wasn't checked systematically, but donors' levels deeper than 0.1 eV were 0.4 eV from measured ones on average, and anion vacancies' 0.2 eV."}, "notes": ["Charges from +2 to −2 were calculated, in a supercell of 48 atoms whose images lie 11.0 Å apart. There, at one mean-value k-point, away from Γ, VASP relaxed 14 defect structures with PBEsol, and then, with r²SCAN+rVV10, the best at each charge that the defect held. A relaxation stops, often at its first step in the second functional, once it is predicted to gain under 4 meV more in the first or 8 meV in the second, and that gain is counted. One that runs out of steps may have up to 50 meV left. The size correction (after Kumagai and Oba) uses a static permittivity of 10.0.", "An electron that might trap itself beside it wasn't sought. Only the nearest neighbours are listed, so longer bonds may be left out.", "The remaining notes are on the crystal's structure and ground state.", "The gap in r²SCAN+rVV10 is typically 20 to 30% too narrow, by our tests.", "With spin–orbit coupling a gap in r²SCAN+rVV10 is usually too narrow, so it needn't be nearer the real one than the gap without."], "values": {"host_band_gap_eV": 2.8, "stable_charges": [0], "transition_levels": []}, "structure": {"cell": {"a": 5.861, "c": 11.712}, "sites": [["Zn", "8d", 0.274, 0.25, 0.125], ["Te", "4a", 0, 0, 0], ["Se", "4b", 0, 0, 0.5]], "relaxed_in": "r²SCAN+rVV10", "starting_structure": "a calculated one from the Alexandria database"}, "ground_state": {"method": "r²SCAN+rVV10", "program": "our DFT code", "energy_above_hull_meV_per_atom": 14, "magnetic_order": "none"}, "notes_on_the_results": {"notes": ["VASP then ran DD-RSH-CAM on one of the defect's structures and on the perfect cell, with the atoms held. Those are the states that were stable in r²SCAN or might become so, and the hybrid hasn't tested any other charge. The valence-band top is the perfect cell's highest level, moved by r²SCAN's step from its k-point to the true top, and the gap of 2.8 eV is DD-RSH-CAM's by our DFT code. These values leave out spin–orbit coupling, which narrows the ground state's gap by 0.19 eV. DD-RSH-CAM's share of exact exchange falls from 100% at short range to 14% at long range, which is the inverse of the crystal's electronic permittivity, and is half way between at 0.4 Å.", "The defect is neutral at every Fermi level, with no level found in the gap. No positive state was found to be stable in the gap. No negative state was found to be stable in the gap.", "Counting from the valence-band top, the study from r²SCAN+rVV10's energies, in HSE06's gap of 2.3 eV, has no level in the gap.", "At a charge of 0, it has 4 Zn at 2.49 Å, where Te had 4 Zn at 2.62 Å.", "The remaining notes are on the crystal's structure and ground state.", "An estimate puts this formula's other structure higher. It rests on a stored DFT result in our DFT code's r²SCAN, shifted by a fit to the scale of our DFT code's r²SCAN+rVV10. Only the shift depends on a structure that a learned potential relaxed."]}, "run_times": {"this_property": ["Our DFT code, r²SCAN DFPT permittivity and Born charges with their ground state (8 atoms, 75 k-points, 7×7×7 k-mesh for the density and further k-points of its own for the field's response): 4.2 min on 4 vCPUs (Intel Xeon).", "Our DFT code, RPA@r²SCAN dielectric matrix at one q-point with its ground state (8 atoms, 4 k-points, 839 empty bands, 150 eV screening cutoff): 11 s on 16 vCPUs (AMD EPYC).", "Our DFT code, DD-RSH-CAM single point (8 atoms, 75 k-points): 46 s on 16 vCPUs (AMD EPYC).", "Our DFT code, DD-RSH-CAM's screened stand-in single point with band energies (8 atoms, 75 k-points, bands at 1 k-point): 51 s on 16 vCPUs (AMD EPYC).", "Our DFT code, r²SCAN single point, 2 runs (8 atoms): 8 s (75 k-points) and 12 s (200 k-points) on 4 vCPUs (AMD EPYC).", "Our DFT code, r²SCAN single point with band energies, 3 runs (8 atoms): from 9 s (75 k-points, bands at 13 k-points) to 35 s (75 k-points, bands at 49 k-points) on 4 vCPUs, summing to 61 s.", "Our DFT code, HSE06 single point with band energies (8 atoms, 75 k-points, bands at 1 k-point): 37 s on 16 vCPUs (AMD EPYC).", "Our DFT code, r²SCAN DFPT Γ-point phonons, permittivity and Born charges with their ground state (8 atoms, 75 k-points, 7×7×7 k-mesh for the density and further k-points of its own for the field's response): 44 s on 16 vCPUs (AMD EPYC).", "pydefect, finite-size charge corrections, 11 runs: 2 to 3 s each on 4 vCPUs, summing to 25 s.", "Its runs, timed or not, include those on the perfect crystal, and the semilocal search for the defect's structures."]}}